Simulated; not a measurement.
{"formula": "FeAl", "space_group": "R-3m", "property": "relaxed structure and formation energy", "method": {"name": "r²SCAN", "program": "dft", "known_error": "On magnetic metals in our tests, it missed measured formation enthalpies by 0.08 eV per atom and volumes by 2% on average. Its competing phases and elements may have used any of our builds. Put on one zero, their energies agreed within 0.13 meV per atom in nine of ten, but about one magnetic run in fifty ended in another state."}, "notes": ["A learned potential took the relaxation's first steps, and DFT finished it. No distortion of lower symmetry was looked for, except any that an order of spins or orbitals brings, so the crystal may be unstable against one.", "The hull is built from a list of measured and predicted phases of these elements, in the same method. Most of those were relaxed by a learned potential and then loosely by DFT, which in a few left the potential's cell as it was.", "In our tests the cohesive energies of 22 transition metals missed by 0.4 eV per atom on average, and a compound carries its elements' errors in proportion.", "The states at the Fermi level are averaged over about 0.1 eV.", "A label such as Fe1 counts that element's sites, in the structure's order.", "The formation energy is relative to ferromagnetic bcc Fe and fcc Al.", "r²SCAN puts the magnetic metals Cr, Fe and Co too low in energy beside many of their compounds, so one that has been made can seem unstable, most of all where that element is among its competing phases. In our tests, the formation energies of CoSb, Co₂P, Zr₂Co, HfCo₂, FeGe, FeSi and Cr₃Si lay about 0.1 to 0.2 eV per atom above measured ones, but those of Pt's alloys with Cr or Fe (CrPt₃, FePt, FePt₃ and Fe₃Pt) lay about as far below.", "r²SCAN can give a metal moments that are too large, or that the real one lacks, and can choose the wrong order."], "caution": "Some of these results are doubtful; see the notes after them.", "structure": {"cell": {"a": 12.474, "c": 7.613}, "sites": [["Fe", "3a", 0, 0, 0], ["Fe", "18h", 0.0732, 0.9268, 0.2514], ["Fe", "18h", 0.1148, 0.8852, 0.5761], ["Al", "3b", 0, 0, 0.5], ["Al", "18f", 0.3844, 0, 0], ["Al", "18h", 0.1162, 0.8838, 0.9233]], "relaxed_in": "r²SCAN", "before_relaxation": {"source": "a guess, made by putting other elements into another crystal's structure, and relaxing or resizing it with learned potentials", "space_group": "R-3m", "cell": {"a": 12.327, "c": 7.641}, "sites": [["Fe", "3a", 0, 0, 0], ["Fe", "18h", 0.073, 0.927, 0.2505], ["Fe", "18h", 0.1152, 0.8848, 0.5778], ["Al", "3b", 0, 0, 0.5], ["Al", "18f", 0.3851, 0, 0], ["Al", "18h", 0.1163, 0.8837, 0.9249]]}}, "values": {"formation_energy_eV_per_atom": -0.233, "energy_above_hull_meV_per_atom": 11, "cohesive_energy_eV_per_atom": 4.36, "band_gap_eV": 0.0, "states_at_fermi_level_per_eV_per_atom": 0.57, "unenhanced_sommerfeld_coefficient_mJ_per_K2_per_mol_of_atoms": 1.34, "density_g_per_cm3": 5.23, "volume_Å3_per_atom": 13.15, "magnetic_order": "ferromagnetic", "kind_of_order_is_decided_in_this_method": false, "net_moment_μB_per_formula_unit": 2.29, "dimensions_of_bonding": 3, "is_polar": false, "nearest_neighbours_Å": {"Fe–Al": 2.47, "Fe–Fe": 2.48}, "neighbours": {"Fe1": "6 Fe at 2.48 Å and 6 Al at 2.58 Å [icosahedron]", "Fe2": "6 Al at 2.47 to 2.66 Å and 6 Fe at 2.48 to 2.74 Å [distorted icosahedron]", "Fe3": "5 Fe (2 at 2.54, 1 at 2.63 and 2 at 2.74 Å) and 7 Al at 2.55 to 2.64 Å [distorted icosahedron]", "Al1": "12 Fe (6 at 2.47 and 6 at 2.55 Å) [icosahedron]", "Al2": "6 Fe (4 at 2.56 and 2 at 2.60 Å) and 7 Al at 2.77 to 3.14 Å", "Al3": "6 Fe at 2.55 to 2.66 Å and 7 Al at 2.58 to 3.14 Å"}, "lowest_mixture_of_other_formulas": [{"formula": "Fe3Al4", "space_group": "C2/m", "share_of_atoms": 0.7, "formation_energy_eV_per_atom": -0.251, "structure_is_by_analogy": true}, {"formula": "Fe2Al", "space_group": "P-3m1", "share_of_atoms": 0.3, "formation_energy_eV_per_atom": -0.227, "structure_is_from": "Alexandria"}], "energy_above_that_mixture_meV_per_atom": 11}, "measured": ["Measured on AlFe (Pm-3m): band gap 0 eV (metallic, no gap).", "Measured on FeAl (Pm-3m): density 5.56 g/cm³.", "Measured on FeAl (B2, Pm-3m): formation enthalpy -50 kJ/mol.", "Measured on FeAl (B2, Pm-3m): formation enthalpy -12.2 kcal/mol.", "Measured on AlFe (Pm-3m): volume 12.32 Å³/atom (diffraction)."], "notes_on_the_results": {"notes": ["Another structure of this formula, one from the Materials Project in space group P4/mmm, lies 34 meV per atom above the crystal.", "The relaxed crystal is itself among the listed phases, one built by analogy with a form of FeGa.", "The magnetic order is undecided, since the lowest states are too close to rank with confidence."]}, "run_times": {"relaxation_and_ground_state": ["The learned potential PET-OMat, first guess at the structure, which DFT may not use (26 atoms): 9 s on 4 vCPUs (AMD EPYC).", "r²SCAN single point, 2 runs (26 atoms): 20 s (5×5×5 k-mesh, light settings) and 21 s (3×3×3 k-mesh, spin-polarised) on 4 vCPUs (AMD EPYC).", "r²SCAN single point, 25 runs (spin-polarised): from 9 s (26 atoms, 5×5×5 k-mesh, light settings) to 66 s (52 atoms, 128 k-points) on 16 vCPUs (AMD EPYC), summing to 9.1 min.", "r²SCAN relaxation, 5 runs (spin-polarised): from 19 s (26 atoms, 5×5×5 k-mesh, 5 steps) to 65 s (26 atoms, 5×5×5 k-mesh, 8 steps) on 16 vCPUs (AMD EPYC), summing to 4.0 min.", "r²SCAN single point with band energies (26 atoms, 256 k-points, bands at 103 k-points, spin-polarised): 48 s on 16 vCPUs (AMD EPYC).", "Together these used 3.7 vCPU-hours."]}}